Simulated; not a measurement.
{"formula": "K2CdPu3O12", "space_group": "P2/c", "property": "magnetic ground state among collinear orders", "method": {"name": "r²SCAN", "program": "dft", "known_error": "On compounds of Ce, Yb and the actinides in our tests, it told rightly whether a magnet has a net moment or is an antiferromagnet in 29 of 41, and gave moments to 30 of 43 that have no magnetic order."}, "notes": ["The moments are spins alone, and a site's is that within a sphere whose radius is about 0.4 of its atom's shortest bond.", "A label such as Pu1 counts that element's sites, in the structure's order.", "The values with spin–orbit coupling rest on a further run, with no atom moved and the spins started along c. All the others leave it out. A small change in an actinide's spin doesn't show that the coupling matters little.", "A partly filled 5f shell has several states in r²SCAN, and a calculation can end in one that is up to 0.1 eV per atom above the lowest, with another gap and another ranking of the magnetic orders. An order of the 5f electrons can distort a crystal far more here than it really does: in our tests it strained a cubic one by 3.5%.", "The moments on plutonium are the spins alone, without the orbital moment, which opposes the spin and is usually as large or larger. The real moments on plutonium, and their order, may be quite different, or they may vanish.", "r²SCAN puts the filled 5f levels of plutonium too high and the empty ones too low, so the real gap may be much wider than r²SCAN's, as it was by 1.5 to 2 eV in our tests of three dioxides.", "With spin–orbit coupling a gap in r²SCAN is usually too narrow, so it needn't be nearer the real one than the gap without."], "caution": "Some of these results are doubtful; see the notes after them.", "values": {"magnetic_order": "ferromagnetic", "kind_of_order_is_decided_in_this_method": false, "net_moment_μB_per_formula_unit": 4.0, "magnetisation_T": 0.16, "site_moments_μB": {"Pu1": 1.06, "Pu2": 1.06, "Pu3": 1.6, "O1": -0.08, "O4": -0.08, "O5": -0.08, "O6": -0.09, "O3": -0.05, "O2": -0.06}, "with_spin_orbit": {"sizes_of_spin_moments_μB": {"Pu": {"from": 0.98, "to": 1.5}}, "net_spin_moment_μB_per_formula_unit": 3.82}, "without_it_on_the_same_k_points": {"sizes_of_spin_moments_μB": {"Pu": {"from": 1.06, "to": 1.6}}, "net_spin_moment_μB_per_formula_unit": 4.0}, "list_of_orders_from_another_structure_or_filling": [{"order": "spins opposed in 2/3 of the Pu–Pu pairs at 3.94 Å, 1/3 at 5.87 Å and 2/3 at 6.82 Å (0.5 to 1.0 μB on Pu)", "energy_meV_per_magnetic_atom": -14.3}, {"order": "spins opposed in 2/3 of the Pu–Pu pairs at 3.94 Å, 2/3 at 5.87 Å and 2/3 at 6.82 Å (0.5 to 1.0 μB on Pu)", "energy_meV_per_magnetic_atom": -14.2}, {"order": "spins opposed in none of the Pu–Pu pairs at 3.94 Å, all at 5.87 Å and none at 6.82 Å", "energy_meV_per_magnetic_atom": -0.1}, {"order": "parallel spins", "energy_meV_per_magnetic_atom": 0}]}, "structure": {"cell": {"a": 7.297, "b": 7.825, "c": 11.498, "beta": 117.89}, "sites": [["K", "4g", 0.3023, 0.2466, 0.3374], ["Cd", "2e", 0, 0.7767, 0.25], ["Pu", "2a", 0, 0, 0], ["Pu", "2c", 0, 0.5, 0], ["Pu", "2f", 0.5, 0.7409, 0.25], ["O", "4g", 0.0065, 0.2397, 0.0747], ["O", "4g", 0.1439, 0.4305, 0.9117], ["O", "4g", 0.2015, 0.0584, 0.9556], ["O", "4g", 0.2233, 0.0863, 0.6922], ["O", "4g", 0.2566, 0.4679, 0.6686], ["O", "4g", 0.4845, 0.2602, 0.5926]], "relaxed_in": "r²SCAN", "starting_structure": "a calculated one from the Alexandria database"}, "ground_state": {"method": "r²SCAN", "program": "dft", "energy_above_hull_meV_per_atom": 57}, "notes_on_the_results": {"notes": ["By their coarse meshes of k-points, the list's energies can be several meV off.", "The runs in the list of orders had another structure, spin state or filling of the orbitals than the ground state, so their energies don't measure the coupling of its spins.", "The crystal's relaxation began in space group R-3m with 18 atoms in the primitive cell, and didn't keep that symmetry.", "The magnetic order is undecided, since an order that lay near or below parallel spins in rougher runs has no final run on this structure. The values are for the lowest that has one.", "This is the lowest state found from 17 collinear starts. The list's distances and energies, per Pu, are from rougher runs with fewer k-points, on one structure from earlier in the search, far from the final one. With the two compared states relaxed and with the full k-points, the best other state (spins opposed in 2/3 of the pairs at 3.94 Å, 1/3 at 5.87 Å and 1/3 at 6.82 Å) lies 3.0 meV per Pu higher. The list leaves out further states, from +9.9 up. In the list, the state at 0 is a metal.", "Parallel spins gain 210 meV per Pu by a distortion that changes the crystal's symmetry, to which an opposed order led. Much of that gain may come from another filling of the f orbitals, and not from the atoms' moves.", "Another order, which lay 14.3 meV per Pu below parallel spins in the rougher runs, has no final run on this state's structure. So their lead may be smaller.", "The ground state's band edges weren't searched for again with spin–orbit coupling, so its gap with that may be too wide."]}}